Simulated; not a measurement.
{"material": "amorphous SiO₂/largely crystalline HfO₂ with an oxide layer of Dy, at 10.9×10¹⁴ cations/cm²", "family": "thinner and thicker dipole layers between amorphous silica and largely crystalline hafnia", "design": {"dopant": "Dy", "codopant": null, "share": 50, "cations": 12}, "added_cations_1e14_per_cm2": {"Dy": 10.88}, "method": "Learned potentials made this structure. NEP89 quenched the two films, and PET-MAD relaxed them, and then, with every mass set to 25 u, melted the middle of the stack at 5000 K, held it at 3200 K for 4.5 ps, cooled it to 1400 K in 9 ps and then to 100 K, and relaxed it. r²SCAN in our DFT code at 500 eV (PAW, Γ point, dipole correction) then relaxed it for up to 12 steps, towards 0.12 eV/Å. Atoms tagged 0 stayed where the potentials put them, and those tagged 2 moved as one body. The undoped stacks' and crystalline oxides' values were calculated beforehand in our DFT code, with the same PAW files. A threshold shift is the vacuum step of a blank, which is the same stack with a layer of HfO₂, less this stack's. The learned potential is poor for open 4f shells, so it melted Y in place of Dy, and only the DFT relaxation tells the two apart. There Dy is trivalent, with its 4f electrons held in the core, so their levels are left out of the gap. The blank's layer has as many cations as this one. What HSE06 adds to the blank is taken from a blank with eight. No cell was tested for whether bonds still join the silica to the hafnia.", "check_against_measurements": "At this dose the method failed its check. With La, Al and Y, mean shifts from the blank were 0.37 V off, where predicting no shift gives 0.29, though the three came out in the measured order. From the stack with no layer, which wasn't the check's zero, they were 0.20 V off. The measured values were interpolated or scaled from other doses, and the other elements and quantities are unchecked at this one. Measured with Dy alone, in other stacks: about −0.25 V from a 1 nm cap, of which an unknown share reached the interface (Van Elshocht et al., Journal of Vacuum Science and Technology B 27, 209, 2009).", "limits": "There is no silicon channel, gate metal or fixed charge, and the layer was put at the interface by hand. The potentials have no explicit long-range electrostatics. PET-MAD's energies favour large dipoles more than r²SCAN's do, so it probably exaggerates differences between layers. The slab's free faces can set its gap. The melt's height is fixed by an assumed volume for each oxide, which the added thickness mostly repeats.", "note": "This is one small glass. Its step scatters from glass to glass by 0.6 to 1.2 V, depending on the layer, so only the mean of many is a prediction. A state's shares are as our DFT code divides it among the atoms, and another division would give other shares.", "caution": "Some of these results are doubtful; see the notes after them.", "zero_of_the_shifts": "The blank only adds HfO₂ to HfO₂, which should shift nothing, yet its vacuum step lies 0.41 ± 0.05 V from that of the stack with no layer, for an unknown cause. So the zero of these shifts is unsure by about that much, and those from the blank were mostly more negative than the measured ones.", "threshold_shift_of_all_cells_V": {"mean": -0.648, "standard_error": 0.07, "cells": 127, "mean_from_the_stack_with_no_layer": -0.243}, "r2SCAN": {"vacuum_step_hafnia_less_silica_eV": -1.035, "slab_gap_eV": 4.03, "highest_filled_state_shares": {"O": 0.95, "Si": 0.0, "Hf": 0.02, "Dy": 0.03}, "lowest_empty_state_shares": {"O": 0.51, "Si": 0.0, "Hf": 0.22, "Dy": 0.26}, "threshold_shift_V": -0.022, "largest_force_left_eV_per_angstrom": 0.077, "dopants": {"Dy": {"effective_coordination_number": 5.1, "oxygen_bond_angstrom": 2.251, "share_of_its_oxygens_on_Si": 0.35, "share_of_its_oxygens_on_Hf": 0.44}}, "Si_O_Si_bridges": 45, "oxygens_on_one_Si": 7, "O_O_bonds": 0}, "structure_from_the_learned_potentials": {"cell_angstrom": [10.5, 10.5, 30.0], "elements": "O Si O O Si O O O Si O O O Si Si O O Si O O Si Si Si O O O O O O O Si Si O O Si O Si Si O Si O O O O O O O Si O O Si O Si O Si O Si O O O Si O O O Si O O Si Si O O O O O O Hf O O Hf O Hf O Hf O O Hf O O O O O O Hf O O Hf Hf O O Hf O Hf O O O O O O Hf Hf Hf O Hf O Hf Hf O Hf O O O O Hf O O O Hf Hf O O Hf O O O Hf O O Hf O O O Hf O O O Dy O Dy O O O O Dy Dy O Dy O Dy Dy O Dy O Dy O O O O O O O Dy O O Dy Dy", "tags": "111010011110011110000000011011011100110100001000111110100110100100001011222122221211212122112121111122112111112221121122112212211222121112221221111111111111111111111111111111", "positions_angstrom": [[10.168, 5.811, 12.152], [0.672, 8.755, 10.836], [5.982, 6.191, 8.89], [5.727, 4.44, 7.099], [4.314, 8.016, 11.559], [9.86, 3.636, 5.699], [4.069, 10.345, 7.438], [7.783, 7.931, 10.319], [0.824, 1.886, 11.699], [6.858, 3.875, 9.461], [5.854, 7.93, 12.144], [3.89, 1.062, 5.095], [5.192, 7.603, 5.883], [6.038, 1.09, 10.655], [0.827, 4.939, 9.844], [3.164, 5.836, 8.955], [1.568, 6.171, 9.097], [2.062, 2.992, 5.448], [9.553, 6.292, 5.857], [6.739, 4.906, 8.257], [4.602, 10.347, 5.892], [10.162, 10.208, 6.325], [0.714, 2.523, 7.635], [4.682, 3.587, 5.011], [3.867, 2.398, 7.354], [7.878, 9.186, 12.905], [2.352, 1.437, 12.115], [0.279, 1.008, 5.528], [8.832, 2.185, 8.826], [8.623, 8.712, 9.153], [3.622, 2.554, 5.734], [1.26, 7.494, 9.984], [4.71, 1.364, 11.554], [7.141, 8.756, 11.539], [6.201, 0.14, 6.06], [4.479, 6.776, 8.727], [3.581, 6.682, 14.14], [0.479, 1.669, 10.135], [4.22, 1.172, 8.38], [3.2, 0.938, 9.59], [7.399, 4.626, 5.123], [4.439, 8.884, 5.185], [8.222, 4.952, 7.57], [5.248, 6.187, 5.089], [5.676, 1.329, 9.078], [1.017, 6.368, 7.565], [5.783, 4.693, 5.506], [9.318, 7.638, 8.193], [2.102, 7.106, 14.732], [10.486, 4.611, 11.198], [3.936, 9.566, 11.901], [3.134, 0.341, 11.126], [1.775, 9.906, 10.797], [8.778, 4.847, 6.024], [6.508, 10.068, 10.846], [7.301, 9.563, 6.563], [8.658, 9.953, 5.784], [0.84, 3.486, 12.073], [3.509, 6.966, 12.487], [10.303, 7.266, 6.949], [7.316, 1.991, 11.054], [10.142, 0.188, 7.879], [4.367, 7.405, 7.254], [8.069, 2.975, 10.017], [7.586, 9.566, 8.165], [0.325, 8.695, 6.295], [10.347, 1.604, 8.647], [0.586, 2.57, 6.02], [9.105, 3.876, 10.816], [6.732, 8.081, 6.16], [9.809, 9.353, 10.092], [4.326, 7.838, 9.962], [8.686, 9.449, 22.974], [5.186, 6.726, 23.174], [1.687, 8.2, 24.559], [6.986, 0.102, 21.346], [3.428, 1.805, 24.983], [10.433, 0.364, 23.453], [5.179, 4.197, 22.977], [10.433, 5.613, 23.46], [8.479, 2.627, 19.172], [5.188, 8.2, 24.564], [3.415, 5.304, 21.329], [3.021, 9.398, 16.905], [6.934, 0.362, 23.46], [3.363, 8.053, 21.044], [6.932, 1.802, 24.988], [3.26, 1.849, 17.523], [10.436, 9.496, 24.927], [1.684, 6.726, 23.172], [5.358, 2.515, 19.283], [8.644, 3.964, 20.856], [1.683, 1.476, 23.167], [4.998, 7.856, 19.175], [8.68, 2.949, 24.564], [1.671, 9.31, 20.811], [3.485, 0.092, 21.249], [1.626, 5.29, 19.349], [2.544, 0.657, 16.022], [6.934, 5.24, 21.273], [1.68, 2.948, 24.561], [6.939, 9.496, 24.937], [1.66, 0.337, 19.358], [8.827, 5.219, 19.261], [3.436, 7.056, 24.983], [6.321, 1.224, 13.918], [8.744, 2.626, 15.893], [6.957, 1.362, 19.796], [10.327, 1.394, 19.376], [5.173, 3.934, 20.823], [10.433, 1.801, 24.984], [3.434, 5.613, 23.458], [8.685, 6.726, 23.172], [3.628, 1.251, 19.384], [1.644, 4.075, 20.924], [8.683, 1.479, 23.171], [3.396, 6.558, 19.558], [10.463, 8.108, 21.072], [3.438, 9.498, 24.935], [10.437, 7.054, 24.988], [3.217, 2.832, 20.59], [8.697, 9.219, 20.84], [5.191, 9.447, 22.978], [5.184, 1.475, 23.174], [6.902, 7.036, 17.246], [8.687, 8.2, 24.561], [6.933, 5.612, 23.462], [0.021, 2.833, 20.777], [10.284, 1.279, 12.774], [3.433, 0.362, 23.457], [6.924, 4.244, 24.938], [1.69, 9.447, 22.974], [1.648, 7.902, 19.17], [5.18, 2.95, 24.563], [8.767, 7.925, 19.211], [10.378, 0.123, 21.263], [5.143, 9.138, 20.848], [8.675, 4.199, 22.98], [6.938, 7.052, 24.989], [1.681, 4.197, 22.978], [10.423, 6.664, 19.589], [10.426, 4.244, 24.934], [3.429, 4.247, 24.935], [10.389, 5.346, 21.331], [6.825, 1.654, 15.875], [0.412, 2.554, 17.886], [3.526, 4.05, 16.412], [10.296, 6.644, 17.517], [3.376, 6.442, 17.408], [3.903, 0.344, 14.62], [5.018, 5.221, 19.325], [0.132, 6.461, 14.074], [9.888, 9.79, 13.728], [6.912, 8.132, 21.01], [9.598, 4.152, 17.308], [0.66, 0.407, 15.349], [4.324, 2.281, 13.712], [6.886, 6.567, 19.438], [4.67, 7.73, 14.791], [1.66, 7.684, 16.86], [3.807, 5.124, 14.475], [5.027, 8.213, 16.962], [0.089, 4.668, 15.353], [9.778, 8.163, 15.21], [0.345, 8.446, 12.401], [8.65, 0.081, 19.196], [5.2, 3.024, 15.682], [6.675, 9.73, 16.087], [2.409, 2.611, 15.067], [8.522, 8.3, 17.007], [5.313, 0.003, 19.284], [6.951, 2.769, 21.227], [5.726, 9.637, 13.999], [0.171, 2.575, 14.693]]}, "structure_after_r2SCAN": {"cell_angstrom": [10.5, 10.5, 30.0], "elements": "O Si O O Si O O O Si O O O Si Si O O Si O O Si Si Si O O O O O O O Si Si O O Si O Si Si O Si O O O O O O O Si O O Si O Si O Si O Si O O O Si O O O Si O O Si Si O O O O O O Hf O O Hf O Hf O Hf O O Hf O O O O O O Hf O O Hf Hf O O Hf O Hf O O O O O O Hf Hf Hf O Hf O Hf Hf O Hf O O O O Hf O O O Hf Hf O O Hf O O O Hf O O Hf O O O Hf O O O Dy O Dy O O O O Dy Dy O Dy O Dy Dy O Dy O Dy O O O O O O O Dy O O Dy Dy", "tags": "111010011110011110000000011011011100110100001000111110100110100100001011222122221211212122112121111122112111112221121122112212211222121112221221111111111111111111111111111111", "positions_angstrom": [[10.054, 5.898, 11.98], [0.651, 8.778, 10.812], [5.979, 6.185, 8.899], [5.727, 4.44, 7.099], [4.256, 8.024, 11.498], [9.86, 3.636, 5.699], [4.069, 10.345, 7.438], [7.767, 7.936, 10.307], [0.81, 1.963, 11.651], [6.844, 3.86, 9.45], [5.787, 7.894, 12.089], [3.89, 1.062, 5.095], [5.192, 7.603, 5.883], [6.008, 1.086, 10.654], [0.821, 4.937, 9.793], [3.165, 5.842, 8.972], [1.569, 6.187, 9.092], [2.062, 2.992, 5.448], [9.553, 6.292, 5.857], [6.739, 4.906, 8.257], [4.602, 10.347, 5.892], [10.162, 10.208, 6.325], [0.714, 2.523, 7.635], [4.682, 3.587, 5.011], [3.867, 2.398, 7.354], [7.792, 9.179, 12.887], [2.321, 1.492, 12.076], [0.279, 1.008, 5.528], [8.817, 2.15, 8.814], [8.616, 8.712, 9.147], [3.622, 2.554, 5.734], [1.245, 7.512, 9.971], [4.668, 1.364, 11.536], [7.078, 8.728, 11.519], [6.201, 0.14, 6.06], [4.479, 6.776, 8.727], [3.428, 6.728, 14.003], [0.519, 1.706, 10.095], [4.22, 1.172, 8.38], [3.184, 0.943, 9.572], [7.399, 4.626, 5.123], [4.439, 8.884, 5.185], [8.222, 4.952, 7.57], [5.248, 6.187, 5.089], [5.674, 1.324, 9.073], [1.017, 6.368, 7.565], [5.783, 4.693, 5.506], [9.318, 7.638, 8.193], [1.919, 7.097, 14.536], [10.445, 4.65, 11.126], [3.896, 9.573, 11.891], [3.106, 0.368, 11.113], [1.753, 9.925, 10.792], [8.778, 4.847, 6.024], [6.429, 10.052, 10.86], [7.301, 9.563, 6.563], [8.658, 9.953, 5.784], [0.811, 3.564, 12.042], [3.401, 6.953, 12.34], [10.303, 7.266, 6.949], [7.304, 1.962, 11.039], [10.142, 0.188, 7.879], [4.367, 7.405, 7.254], [8.048, 2.944, 9.995], [7.586, 9.566, 8.165], [0.325, 8.695, 6.295], [10.347, 1.604, 8.647], [0.586, 2.57, 6.02], [9.098, 3.847, 10.771], [6.732, 8.081, 6.16], [9.791, 9.38, 10.071], [4.315, 7.898, 9.899], [8.311, 9.472, 22.666], [4.811, 6.749, 22.865], [1.312, 8.223, 24.251], [6.618, 0.121, 21.035], [3.053, 1.827, 24.675], [10.058, 0.386, 23.145], [4.804, 4.219, 22.668], [10.058, 5.635, 23.152], [8.113, 2.641, 18.871], [4.814, 8.222, 24.255], [3.055, 5.338, 21.017], [2.728, 9.526, 16.71], [6.559, 0.385, 23.152], [2.998, 8.089, 20.753], [6.557, 1.824, 24.68], [2.933, 1.996, 17.326], [10.061, 9.518, 24.618], [1.309, 6.748, 22.863], [4.992, 2.524, 19.035], [8.276, 3.986, 20.55], [1.308, 1.499, 22.859], [4.661, 7.86, 18.918], [8.305, 2.971, 24.256], [1.306, 9.34, 20.513], [3.125, 0.117, 20.955], [1.27, 5.318, 19.046], [2.345, 0.8, 15.817], [6.549, 5.263, 20.954], [1.306, 2.971, 24.252], [6.564, 9.518, 24.628], [1.292, 0.377, 19.073], [8.469, 5.251, 18.972], [3.061, 7.079, 24.675], [6.208, 1.366, 13.802], [8.568, 2.746, 15.636], [6.594, 1.389, 19.502], [9.966, 1.441, 19.079], [4.807, 3.97, 20.519], [10.058, 1.824, 24.676], [3.059, 5.636, 23.15], [8.31, 6.749, 22.864], [3.268, 1.276, 19.136], [1.28, 4.099, 20.619], [8.308, 1.502, 22.862], [3.036, 6.597, 19.258], [10.107, 8.145, 20.799], [3.063, 9.521, 24.626], [10.062, 7.076, 24.679], [2.85, 2.859, 20.323], [8.34, 9.253, 20.541], [4.816, 9.469, 22.67], [4.809, 1.498, 22.866], [6.59, 7.165, 16.969], [8.312, 8.222, 24.252], [6.558, 5.634, 23.153], [-0.349, 2.866, 20.49], [10.2, 1.37, 12.644], [3.058, 0.385, 23.149], [6.549, 4.267, 24.629], [1.315, 9.47, 22.665], [1.288, 7.952, 18.888], [4.805, 2.973, 24.254], [8.421, 7.944, 18.95], [9.991, 0.164, 20.952], [4.792, 9.156, 20.553], [8.3, 4.221, 22.671], [6.563, 7.075, 24.68], [1.306, 4.22, 22.669], [10.076, 6.697, 19.317], [10.051, 4.267, 24.625], [3.054, 4.27, 24.626], [10.026, 5.376, 21.03], [6.689, 1.743, 15.764], [0.113, 2.652, 17.666], [3.361, 4.172, 16.311], [9.964, 6.685, 17.266], [3.046, 6.552, 17.145], [3.78, 0.5, 14.49], [4.633, 5.211, 18.971], [-0.082, 6.593, 13.913], [9.771, 9.91, 13.608], [6.558, 8.152, 20.71], [9.356, 4.281, 17.045], [0.473, 0.57, 15.176], [4.214, 2.473, 13.629], [6.537, 6.592, 19.126], [4.443, 7.862, 14.619], [1.323, 7.822, 16.596], [3.743, 5.189, 14.354], [4.739, 8.403, 16.761], [-0.124, 4.803, 15.14], [9.764, 8.352, 15.162], [0.268, 8.499, 12.367], [8.296, 0.088, 18.848], [5.046, 3.094, 15.625], [6.463, 9.856, 15.909], [2.259, 2.767, 14.891], [8.23, 8.422, 16.8], [4.948, 0.007, 18.964], [6.598, 2.789, 20.934], [5.538, 9.795, 13.817], [0.018, 2.724, 14.508]]}, "notes_on_the_results": {"known_limit": "Where our DFT code holds a lanthanide's 4f shell in the core, it uses pslibrary's PAW files with an added f projector. That projector was set by agreement with VASP, so a repeat in VASP isn't wholly independent. "}, "run_times": ["melt and quench of 2 cells with the learned potential PET-MAD, 64 runs (174 atoms): 2,479 to 5,408 s each on 4 vCPUs (AMD EPYC, Intel Xeon).", "r²SCAN relaxation in our DFT code, 127 runs (174 atoms): 151 to 1,354 s each on 16 vCPUs (AMD EPYC, Intel Xeon).", "HSE06 single point in our DFT code, 4 runs (174 atoms): 646 to 1,273 s each on 16 vCPUs (AMD EPYC, Intel Xeon)."]}